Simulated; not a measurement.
{"material": "HfO2 with Nb on 3.12% of the cation sites and N on 1.56% of the anion sites, stress-free", "series": ["Fluorite oxides with 1 Nb on cation sites and 1 N on anion sites, in a cell of 32 formula units, stress-free: the host changes", "HfO2 with 1 X on cation sites and 1 N on anion sites, in a cell of 32 formula units, stress-free: the element X changes", "HfO2 with n Nb on cation sites and n N on anion sites, in a cell of 32 formula units, stress-free: the number n changes"], "method": "Plane-wave PAW DFT in our DFT code, with static nuclei, in a neutral periodic cell of 32 formula units, Hf31NbO63N. Structures were searched with the learned potential PET-MAD, which also proposed the steps, and relaxed on r²SCAN+rVV10's forces at the k-point (¼, ¼, ¼). Values in r²SCAN, PBEsol and LDA are each relaxed again in that functional, on its own lattice, and HSE06's are single points on the r²SCAN+rVV10 structures. Energies, gaps and charges are taken on four k-points that include Γ, after a search for lower electronic states, which also tries spin in the main method, and in the others if the gap is narrow. A gap is between the last filled and the first empty level there, a defect's included. The smooth cutoff is centred at 570 eV, or 510 eV in HSE06. The cell's edges are free and its angles held, but for the monoclinic phase's own. The polar phase's long axis is a, its polar and spacer layers alternate along b, and its polar axis is c. Space groups are those of the pure oxides. Each phase was tested for a plateau by relaxing its atoms further, towards 0.001 eV/Å, and then its cell if they moved, and any fall of over 0.5 meV per formula unit was kept. The cations are in one fixed quasi-random arrangement. Coordinations are Hoppe's effective ones, with their weighted bond lengths. PET-MAD tried each compensating vacancy or guest anion on each site in turn, separately in each stress-free phase. The search for the tetragonal phase leans against forms in which Hf and Zr lose their eighth bond, and of two searches for a sevenfold phase, one that keeps it whole is preferred to one that half collapses. Two cells' levels are lined up by the mean electrostatic potential at their O atoms. There is no vibrational, surface or interface energy.", "known_errors": ["The checks against measurements give mean differences, for r²SCAN+rVV10 unless another method is named. Our marks were set beforehand. A value's is in brackets, and changes between compositions or stresses have to be within 50% of their size, with 80% going the right way.", "The polar phase's lattice constants, against measured ones of HfO2 with Ce, Y or Zr and of ZrO2: 0.6% off on 16 values (mark 1%). This met our marks.", "The HSE06 gap, against a film of Hf0.5Zr0.5O2: 6% too high on 1 value (mark 10%). This met our marks.", "The tetragonal phase's energy over the monoclinic's at 0 K, against the heats of that change in hot HfO2 and ZrO2: 28% too high on 2 values (mark 30%); the change is 98% off. This missed our marks.", "Whether the dopants with which one lab found a high remanent polarisation (Y, La, Sr, Ba, Nd, Sm and Er) favour polar over monoclinic HfO2, at 6.25%, more than those with a low one (Al, Ga, In, Mg, Co and Ni): 42 of 42 pairs go the right way. This met our marks. The order within either group wasn't tested.", "Which way HfO2's phases move with more Y, Sr, Ba, Mg or Ce, against experiment: 5 of 6 go the right way. This met our marks. The wrong one is Mg's.", "Other dopants weren't checked, nor the effects of vacancies or strain.", "VASP's r²SCAN+rVV10 differs by 6% on 23 energies (of 36 meV per formula unit on average).", "In undoped crystals, on 33 energies (of 47 meV per formula unit on average), the differences from the RPA are 6% for r²SCAN+rVV10, 33% for r²SCAN, 13% for PBEsol, 35% for LDA and 50% for HSE06.", "A doped cell's stress-free phases are searched twice, the second time harder. So a lower form may remain.", "Another quasi-random arrangement of the dopants changed 84 energies between phases by 24% on average, and 28 meV per formula unit at most."], "energy_over_the_polar_phase_meV_per_formula_unit": {"monoclinic (P2₁/c)": {"r²SCAN+rVV10": -48.1, "r²SCAN": -65.3, "PBEsol": -64.7, "LDA": -54.0, "HSE06": -73.1, "methods_agree_on_the_sign": "yes"}, "antipolar orthorhombic (Pbca)": {"r²SCAN+rVV10": -18.7, "r²SCAN": -14.7, "PBEsol": -14.5, "LDA": -16.3, "HSE06": -11.9, "methods_agree_on_the_sign": "yes"}, "tetragonal (P4₂/nmc)": {"r²SCAN+rVV10": 75.4, "r²SCAN": 68.7, "PBEsol": 70.8, "LDA": 65.1, "HSE06": 70.5, "methods_agree_on_the_sign": "yes"}, "non-polar orthorhombic (Pbcn)": {"r²SCAN+rVV10": 59.9, "r²SCAN": 14.7, "PBEsol": 58.5, "LDA": 118.7, "HSE06": -10.0, "methods_agree_on_the_sign": "no"}}, "lowest_of_these": {"r²SCAN+rVV10": "monoclinic", "r²SCAN": "monoclinic", "PBEsol": "monoclinic", "LDA": "monoclinic", "HSE06": "monoclinic"}, "changes": {"from": "HfO2, stress-free", "the monoclinic (P2₁/c) phase's energy over the polar phase's, in meV per formula unit": {"r²SCAN+rVV10": -3.9, "r²SCAN": -3.6, "PBEsol": -3.9, "LDA": -4.4, "HSE06": -3.8, "methods_agree_on_the_sign": "yes"}, "the antipolar orthorhombic (Pbca) phase's energy over the polar phase's, in meV per formula unit": {"r²SCAN+rVV10": 1.1, "r²SCAN": 1.3, "PBEsol": 2.2, "LDA": 2.3, "HSE06": 1.5, "methods_agree_on_the_sign": "too close to tell"}, "the tetragonal (P4₂/nmc) phase's energy over the polar phase's, in meV per formula unit": {"r²SCAN+rVV10": -5.9, "r²SCAN": -14.0, "PBEsol": -4.5, "LDA": -3.2, "HSE06": -6.7, "methods_agree_on_the_sign": "yes"}, "the non-polar orthorhombic (Pbcn) phase's energy over the polar phase's, in meV per formula unit": {"r²SCAN+rVV10": -6.0, "r²SCAN": -5.7, "PBEsol": -4.1, "LDA": -4.3, "HSE06": -5.9, "methods_agree_on_the_sign": "yes"}, "the polar phase's gap, in eV": {"r²SCAN+rVV10": -1.36, "r²SCAN": -1.33, "PBEsol": -1.16, "LDA": -1.16, "HSE06": -1.51, "methods_agree_on_the_sign": "yes"}, "the polar phase's last filled and first empty levels, in eV": {"HSE06": [0.42, -1.09]}}, "phases": {"polar orthorhombic (Pca2₁)": {"search": "PET-MAD relaxed 91 starts, of which 91 kept this phase, and r²SCAN+rVV10 refined 14.", "r²SCAN+rVV10": {"a_b_c_A": [5.231, 5.013, 5.043], "volume_per_cation_site_A3": 33.06, "by_element": {"Nb": {"coordination": 6.3, "bond_A": 2.054, "bader_charge_e": 2.78}, "Hf": {"coordination": 6.8, "bond_A": 2.132, "bader_charge_e": 2.73}, "O": {"coordination": 3.4, "bond_A": 2.129, "bader_charge_e": -1.36}, "N": {"coordination": 3.4, "bond_A": 2.081, "bader_charge_e": -1.59}}, "mean_anion_shifts_from_fluorite_A": {"tetragonal_along_a": 0.354, "polar_along_c": 0.285, "antipolar_along_c": 0.285}, "rms_shift_from_the_pure_phase_A": 0.04}, "r²SCAN": {"a_b_c_A": [5.248, 5.025, 5.059]}, "PBEsol": {"a_b_c_A": [5.228, 5.013, 5.041]}, "LDA": {"a_b_c_A": [5.181, 4.973, 4.997]}, "gap_eV": {"r²SCAN+rVV10": 3.62, "r²SCAN": 3.65, "PBEsol": 3.22, "LDA": 3.21, "HSE06": 4.63}, "lowest_sites_found": [{"what": "N", "bonded_sites": ["Hf", "Hf", "Hf", "Nb"], "nearest_dopant_A": 2.1}]}, "monoclinic (P2₁/c)": {"search": "PET-MAD relaxed 91 starts, of which 91 kept this phase, and r²SCAN+rVV10 refined 14.", "r²SCAN+rVV10": {"a_b_c_A": [5.264, 5.087, 5.178], "angles_deg": [90.0, 90.0, 99.3], "volume_per_cation_site_A3": 34.21, "by_element": {"Nb": {"coordination": 6.3, "bond_A": 2.056, "bader_charge_e": 2.78}, "Hf": {"coordination": 6.7, "bond_A": 2.126, "bader_charge_e": 2.72}, "O": {"coordination": 3.4, "bond_A": 2.125, "bader_charge_e": -1.36}, "N": {"coordination": 3.5, "bond_A": 2.103, "bader_charge_e": -1.62}}}, "r²SCAN": {"a_b_c_A": [5.296, 5.11, 5.176], "angles_deg": [90.0, 90.0, 99.5]}, "PBEsol": {"a_b_c_A": [5.272, 5.092, 5.171], "angles_deg": [90.0, 90.0, 99.6]}, "LDA": {"a_b_c_A": [5.22, 5.047, 5.135], "angles_deg": [90.0, 90.0, 99.6]}, "gap_eV": {"r²SCAN+rVV10": 3.69, "r²SCAN": 3.7, "PBEsol": 3.29, "LDA": 3.29, "HSE06": 4.69}, "last_filled_and_first_empty_levels'_shifts_from_the_polar_phase_eV": {"HSE06": [-0.1, -0.04]}, "lowest_sites_found": [{"what": "N", "bonded_sites": ["Hf", "Hf", "Hf", "Nb"], "nearest_dopant_A": 2.1}]}, "antipolar orthorhombic (Pbca)": {"search": "PET-MAD relaxed 91 starts, of which 91 kept this phase, and r²SCAN+rVV10 refined 13.", "r²SCAN+rVV10": {"a_b_c_A": [5.219, 4.987, 5.045], "volume_per_cation_site_A3": 32.83, "by_element": {"Nb": {"coordination": 5.8, "bond_A": 2.047, "bader_charge_e": 2.7}, "Hf": {"coordination": 6.9, "bond_A": 2.134, "bader_charge_e": 2.73}, "O": {"coordination": 3.5, "bond_A": 2.132, "bader_charge_e": -1.36}, "N": {"coordination": 2.0, "bond_A": 1.939, "bader_charge_e": -1.48}}}, "r²SCAN": {"a_b_c_A": [5.229, 5.002, 5.06]}, "PBEsol": {"a_b_c_A": [5.217, 4.987, 5.043]}, "LDA": {"a_b_c_A": [5.177, 4.945, 4.998]}, "gap_eV": {"r²SCAN+rVV10": 3.68, "r²SCAN": 3.68, "PBEsol": 3.26, "LDA": 3.25, "HSE06": 4.67}, "last_filled_and_first_empty_levels'_shifts_from_the_polar_phase_eV": {"HSE06": [0.11, 0.15]}, "lowest_sites_found": [{"what": "N", "bonded_sites": ["Hf", "Hf", "Nb"], "nearest_dopant_A": 2.0}]}, "tetragonal (P4₂/nmc)": {"search": "PET-MAD relaxed 91 starts, of which 90 kept this phase, and r²SCAN+rVV10 refined 13.", "r²SCAN+rVV10": {"a_b_c_A": [5.179, 5.046, 5.046], "volume_per_cation_site_A3": 32.97, "by_element": {"Nb": {"coordination": 4.4, "bond_A": 1.95, "bader_charge_e": 2.73}, "Hf": {"coordination": 6.6, "bond_A": 2.139, "bader_charge_e": 2.74}, "O": {"coordination": 3.3, "bond_A": 2.135, "bader_charge_e": -1.37}, "N": {"coordination": 2.6, "bond_A": 2.013, "bader_charge_e": -1.57}}, "rms_shift_from_the_pure_phase_A": 0.07, "share_of_Hf_and_Zr_with_eight_bonds_of_those_that_vacancies_allow": 1}, "r²SCAN": {"a_b_c_A": [5.215, 5.066, 5.087]}, "PBEsol": {"a_b_c_A": [5.17, 5.044, 5.044]}, "LDA": {"a_b_c_A": [5.102, 5.003, 5.003]}, "gap_eV": {"r²SCAN+rVV10": 3.89, "r²SCAN": 3.9, "PBEsol": 3.48, "LDA": 3.47, "HSE06": 4.9}, "last_filled_and_first_empty_levels'_shifts_from_the_polar_phase_eV": {"HSE06": [-0.07, 0.2]}, "lowest_sites_found": [{"what": "N", "bonded_sites": ["Hf", "Hf", "Hf", "Nb"], "nearest_dopant_A": 2.1}]}, "non-polar orthorhombic (Pbcn)": {"search": "PET-MAD relaxed 91 starts, of which 91 kept this phase, and r²SCAN+rVV10 refined 6.", "r²SCAN+rVV10": {"a_b_c_A": [5.715, 4.898, 5.199], "volume_per_cation_site_A3": 36.38, "by_element": {"Nb": {"coordination": 5.1, "bond_A": 1.987, "bader_charge_e": 2.75}, "Hf": {"coordination": 5.8, "bond_A": 2.081, "bader_charge_e": 2.74}, "O": {"coordination": 2.9, "bond_A": 2.08, "bader_charge_e": -1.37}, "N": {"coordination": 2.3, "bond_A": 1.965, "bader_charge_e": -1.54}}}, "r²SCAN": {"a_b_c_A": [5.74, 4.902, 5.217]}, "PBEsol": {"a_b_c_A": [5.716, 4.901, 5.195]}, "LDA": {"a_b_c_A": [5.647, 4.878, 5.144]}, "gap_eV": {"r²SCAN+rVV10": 3.87, "r²SCAN": 3.85, "PBEsol": 3.46, "LDA": 3.5, "HSE06": 4.9}, "last_filled_and_first_empty_levels'_shifts_from_the_polar_phase_eV": {"HSE06": [-0.1, 0.17]}, "lowest_sites_found": [{"what": "N", "bonded_sites": ["Hf", "Hf", "Nb"], "nearest_dopant_A": 2.0}]}}, "r²SCAN+rVV10_structure_of_the_polar_phase": {"cell_A": [[10.463, 0.0, 0.0], [0.0, 10.026, 0.0], [0.0, 0.0, 10.086]], "fractional_positions": {"Nb": "0.0092 0.0151 0.0038", "Hf": "0.0165 0.0088 0.4999; 0.9841 0.2388 0.2486; 0.9826 0.2422 0.7479; 0.0163 0.5085 0.0000; 0.0161 0.5080 0.4995; 0.9842 0.7409 0.2501; 0.9848 0.7414 0.7490; 0.2347 0.0076 0.2494; 0.2326 0.0068 0.7525; 0.2668 0.2420 0.0008; 0.2666 0.2405 0.5002; 0.2340 0.5084 0.2498; 0.2339 0.5091 0.7496; 0.2657 0.7426 0.0005; 0.2666 0.7409 0.4994; 0.5164 0.0092 0.9998; 0.5165 0.0089 0.4994; 0.4846 0.2410 0.2499; 0.4835 0.2414 0.7495; 0.5165 0.5085 0.0001; 0.5169 0.5085 0.5003; 0.4846 0.7409 0.2502; 0.4836 0.7409 0.7502; 0.7354 0.0095 0.2483; 0.7327 0.0086 0.7480; 0.7683 0.2387 0.9997; 0.7664 0.2410 0.4988; 0.7344 0.5080 0.2500; 0.7342 0.5091 0.7519; 0.7647 0.7427 0.0027; 0.7666 0.7413 0.5000", "O": "0.1354 0.1422 0.1244; 0.1179 0.1443 0.3752; 0.1332 0.1457 0.6275; 0.1099 0.1423 0.8799; 0.0673 0.4089 0.1785; 0.1843 0.4103 0.4310; 0.0662 0.4116 0.6806; 0.1838 0.4097 0.9295; 0.1335 0.6445 0.1252; 0.1175 0.6443 0.3749; 0.1326 0.6463 0.6252; 0.1162 0.6462 0.8756; 0.0663 0.9096 0.1767; 0.1837 0.9097 0.4298; 0.0657 0.9111 0.6811; 0.1845 0.9130 0.9344; 0.3839 0.1043 0.1251; 0.3675 0.1043 0.3747; 0.3827 0.1042 0.6253; 0.3651 0.1067 0.8751; 0.3163 0.3383 0.1812; 0.4346 0.3383 0.4323; 0.3161 0.3397 0.6813; 0.4346 0.3390 0.9318; 0.3834 0.6048 0.1252; 0.3676 0.6042 0.3751; 0.3830 0.6050 0.6250; 0.3663 0.6053 0.8753; 0.3165 0.8382 0.1823; 0.4343 0.8388 0.4316; 0.3150 0.8390 0.6819; 0.4340 0.8400 0.9309; 0.6324 0.1463 0.1245; 0.6179 0.1449 0.3742; 0.6323 0.1459 0.6242; 0.6170 0.1448 0.8743; 0.5655 0.4117 0.1825; 0.6840 0.4109 0.4311; 0.5661 0.4118 0.6826; 0.6850 0.4121 0.9329; 0.6335 0.6450 0.1252; 0.6176 0.6454 0.3755; 0.6337 0.6452 0.6258; 0.6164 0.6460 0.8759; 0.5667 0.9103 0.1800; 0.6848 0.9113 0.4332; 0.5652 0.9108 0.6814; 0.6851 0.9113 0.9309; 0.8675 0.1043 0.3752; 0.8824 0.1050 0.6233; 0.8674 0.1047 0.8702; 0.8165 0.3388 0.1813; 0.9341 0.3386 0.4314; 0.8153 0.3396 0.6804; 0.9322 0.3425 0.9267; 0.8839 0.6044 0.1251; 0.8675 0.6042 0.3755; 0.8838 0.6048 0.6259; 0.8668 0.6122 0.8762; 0.8143 0.8350 0.1860; 0.9352 0.8386 0.4322; 0.8167 0.8390 0.6830; 0.9372 0.8496 0.9367", "N": "0.8884 0.0993 0.1196"}}, "notes_on_the_results": {"doubts": ["Of the Hf and Zr that could have eight bonds in the tetragonal cell, fewer keep them in r²SCAN (48%) than in r²SCAN+rVV10 (100%). So that cell has distorted there, and part of the difference between the functionals is one of structure."]}, "run_times": ["one phase's search with PET-MAD, and its r²SCAN+rVV10 relaxations in our DFT code, 10 runs (96 atoms): 414 to 1,546 s each on 8 vCPUs (AMD EPYC, Intel Xeon).", "tighter r²SCAN+rVV10 relaxations of the phases in our DFT code, 5 runs (96 atoms): 58 to 413 s each on 8 vCPUs (AMD EPYC, Intel Xeon).", "r²SCAN+rVV10 single points in our DFT code, with a search for lower electronic states and Bader charges (96 atoms): 2,664 s on 8 vCPUs (Intel Xeon).", "the phases, bands and saddle relaxed again in r²SCAN, in our DFT code, with steps from PET-MAD (96 atoms): 1,756 s on 8 vCPUs (AMD EPYC).", "tighter r²SCAN relaxations of the phases in our DFT code (96 atoms): 252 s on 8 vCPUs (AMD EPYC).", "r²SCAN single points in our DFT code, with a search for lower electronic states (96 atoms): 1,007 s on 8 vCPUs (AMD EPYC).", "the phases, bands and saddle relaxed again in PBEsol, in our DFT code, with steps from PET-MAD (96 atoms): 2,452 s on 8 vCPUs (AMD EPYC).", "tighter PBEsol relaxations of the phases in our DFT code (96 atoms): 385 s on 8 vCPUs (Intel Xeon).", "PBEsol single points in our DFT code, with a search for lower electronic states (96 atoms): 911 s on 8 vCPUs (Intel Xeon).", "the phases, bands and saddle relaxed again in LDA, in our DFT code, with steps from PET-MAD (96 atoms): 4,204 s on 8 vCPUs (Intel Xeon).", "tighter LDA relaxations of the phases in our DFT code (96 atoms): 430 s on 8 vCPUs (Intel Xeon).", "LDA single points in our DFT code, with a search for lower electronic states (96 atoms): 261 s on 8 vCPUs (AMD EPYC).", "HSE06 single points in our DFT code, with a search for lower electronic states (96 atoms): 2,425 s on 16 vCPUs (AMD EPYC).", "r²SCAN+rVV10 single points in our DFT code, with a search for lower electronic states (96 atoms): 209 s on 16 vCPUs (Intel Xeon).", "HSE06 single points in our DFT code, with a search for lower electronic states (96 atoms): 85 s on one H100."]}